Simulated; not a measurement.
{"formula": "Rb2TiF6", "space_group": "P6_3mc", "property": "effective masses", "method": {"name": "r²SCAN without spin–orbit coupling or phonons, as the bare bands' conductivity masses, averaged over each edge's carriers at 300 K", "program": "The DFT code and BoltzTraP2 26.3.1"}, "notes": ["A carrier's mass is the harmonic mean over directions.", "The distance to the next band is the least at one k-point, among the states within 0.1 eV of the edge.", "Values are capped at 50 mₑ. A heavier mass is only rough, and the interpolation's noise can make it far too light.", "The remaining notes are on the crystal's structure and ground state.", "The gap of a halide in r²SCAN is typically 25 to 35% too narrow, by our tests."], "caution": "Some of these results are doubtful; see the notes after them.", "structure": {"cell": {"a": 5.999, "c": 9.617}, "sites": [["Rb", "2a", 0, 0, 0], ["Rb", "2b", "1/3", "2/3", 0.2256], ["Ti", "2b", "1/3", "2/3", 0.8399], ["F", "6c", 0.1818, 0.8182, 0.7347], ["F", "6c", 0.4787, 0.5213, 0.9556]], "relaxed_in": "r²SCAN", "starting_structure": "a calculated one from the Materials Cloud three-dimensional crystals database, as copied in the data set Massive Atomic Diversity"}, "values": {"electron_mass_mₑ": "over 50", "electron_masses_by_direction_mₑ": {"in the ab plane": "over 50", "along c": "over 50"}, "electron_density_of_states_mass_mₑ": "over 50", "conduction_bottom_at": "L", "distance_to_the_next_conduction_band_eV": 0.0, "hole_mass_mₑ": 31, "hole_masses_by_direction_mₑ": {"in the ab plane": 28, "along c": 38}, "hole_density_of_states_mass_mₑ": 30, "effective_density_of_valence_states_at_300_K_per_cm3": 4.1e+21, "valence_top_at": "Γ", "distance_to_the_next_valence_band_eV": 0.0}, "ground_state": {"method": "r²SCAN", "program": "dft", "energy_above_hull_meV_per_atom": 8, "magnetic_order": "none"}, "notes_on_the_results": {"notes": ["The conduction band comes within 0.02 eV of its bottom at Γ too.", "Electrons, whose edge lies at L: 53 mₑ in the ab plane and 350 along c, with a harmonic mean of 73. Their band comes within 0.02 eV of that edge at Γ, where the gap counts as direct. Their density-of-states mass, with all bands and valleys, is 58 mₑ. Two bands meet at the edge.", "Three bands meet at the valence top.", "A check of the slopes at some points suggests that the interpolation makes the holes about 13% too heavy.", "The remaining notes are on the crystal's structure and ground state.", "The crystal lies 8 meV per atom above another structure of this formula, one built by analogy with a form of Rb₂HfF₆, in space group P-3m1."], "on_the_method": {"known_error": "We have no test on bands as narrow as its electrons' and holes', whose masses depend strongly on the functional, and whose real carriers often hop as small polarons."}}, "run_times": {"this_property": ["r²SCAN single point with band energies, 2 runs (18 atoms, 48 k-points): 10 s (bands at 1 k-point) and 16 s (bands at 24 k-points) on 4 vCPUs (AMD EPYC).", "r²SCAN single point with band energies, 3 runs (18 atoms, 48 k-points): from 11 s (bands at 42 k-points) to 32 s (bands at 320 k-points) on 16 vCPUs (AMD EPYC), summing to 72 s.", "BoltzTraP2, band interpolation and Boltzmann transport (18 atoms, 18 bands, 30 irreducible k-points): 7 s on 4 vCPUs (AMD EPYC).", "Together these used 21 vCPU-minutes."]}}